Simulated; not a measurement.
{"property": "capture of carriers at a defect's level", "host": "silicon", "formula": "Si", "space_group": "Fd-3m", "defect": "Zn on a site of Si next to an interstitial O", "symbol": "Zn_Si–O_i", "level": "(-1/-2)", "series": ["Capture at the levels of Zn_Si–O_i in silicon", "Capture at the (-1/-2) level of Zn_Si in silicon, alone and with a neighbouring defect", "Capture at the (-1/-2) level of O_i in silicon, alone and with a neighbouring defect"], "method": "Every value is calculated by DFT, and not measured, in our plane-wave PAW DFT code. Each is under its method's name: the screened hybrid HSE06; DD-r²SCAN, which is r²SCAN with a share of 1/ε∞ = 0.089 of unscreened exact exchange; the middle-range hybrid HISS; or plain r²SCAN, whose gap is too narrow. The cell has 216 sites, on r²SCAN's lattice, with a shifted 2×2×2 k-mesh and smooth cutoffs centred on 510 eV (HSE06 and HISS) and 540 eV (DD-r²SCAN and r²SCAN). Each charge's start came from a search of many sites, shapes and spins in r²SCAN and HSE06, on an earlier build. HSE06 relaxed those starts. To find two states that a downhill path joins, one charge's structure is then given the other charge and relaxed. Each method relaxed both states at those spins, and followed each along the line through the minima, with closed shells kept unpolarised. Lower electronic states were searched for at both minima's structures, and not at the other points. The points take a looser SCF tolerance than the default, which moved a test's energy by under 0.2 meV. Where the carrier leaves its orbital on the defect, the difference of the two curves is extended as a straight line. Levels have Kumagai and Oba's correction (Phys. Rev. B 89, 195205), and count from that method's own band edges. Cross-sections follow Alkauskas, Yan and Van de Walle (Phys. Rev. B 90, 075202), on each method's anharmonic curves. All take HSE06's electron–phonon coupling with the bands within 26 meV of the edge, uncorrected for the cell's charge, and a point charge's Sommerfeld factor at HSE06's harmonic mean mass. That analysis is by our own code. There is no spin–orbit coupling, dispersion term, vibrational entropy or narrowing of the gap by vibrations.", "lab_check": {"result": "This kind missed most of the marks that were set before it was compared with measurements. Only its levels passed. The figures are HSE06's, mostly for Si, Ge and GaN, and no gate oxide or silicon nitride was checked.", "levels": "Passed in HSE06 and DD-r²SCAN, and missed in the other two. 55 of 57 were found, and missed by 0.13 eV on average (10% of the gap), and by up to 0.67. DD-r²SCAN's missed by 0.13, HISS's by 0.18 and r²SCAN's by 0.28. Differences within a host missed by 0.14 eV, which is 90% of their mean size, though those over 0.2 eV had the right sign in 93% of pairs. The only three in oxides (Ga₂O₃ and ZnO) were all about 0.4 eV too shallow (34 to 71% of their depth). HSE06's gaps of GaN and AlN are 8% too narrow, and the other hybrids' 5 to 16% too wide. Oxides' gaps may be further off.", "relaxation_energies": "Missed. 20 were too large by 0.17 eV on average (53% of the measured mean), as an offset and not a factor, and the other hybrids' were larger still. In GaN about 0.07 eV of that comes from how the measured ones are defined. Changes within a host were good to 28%, and those over 0.1 eV had the right sign in 96% of pairs. Ten phonon energies were 37% too low, largely as they leave out the ions beyond the cell.", "light": "Missed. All 16 energies were too low, by 0.45 eV on average (17%; DD-r²SCAN's missed by 12% and HISS's by 11%) and by up to 1.3 in ZnO, though changes over 0.2 eV within a host all had the right sign. Ten widths in GaN were within 11% on average, but their order was unreliable.", "cross_sections": "Missed badly. 30 of 44 got a value. The 16 that release under three times their relaxation energy were off by a median factor of 10, and by up to 10⁵. The other 14 were off by a median factor of about 6,000, and by up to 10¹⁰ or more, nearly all too low, as were all 7 at attractive centres.", "barriers": "Missed. The cross-sections' own had a value for only 11, which missed by 0.02 eV on average, or as much as their size. Of the 16 classical barriers on the curves, 8 were under 0.1 eV, and the rest were 0.12 to 2.3 eV. So a high barrier or a small cross-section here doesn't show that the real capture is slow."}, "known_error": "A random sample, of 69 levels of 25 defects, was repeated in HSE06 in a cell about twice as large, at one k-point. In gaps over 2 eV the levels moved by 0.3% of the gap on average, the relaxation energies by 1.5% of their mean and the barriers by 5% of theirs. In narrower gaps those were 1.3%, 7% and 27%, the last mostly in a few cases. Cross-sections typically moved under twofold, but at worst by over 10⁵ (in Ge). By the later, fuller set of those repeats, about one in nine distances between the minima, and one in seven Huang–Rhys factors, moved by 10% or more. Searching 26 crossings in all coordinates changed their barriers by about 20% of their mean, and lowered 5 by over 0.1 eV. In a small cell, VASP's HSE06 repeated 172 sums of the two relaxation energies to 0.3% of their mean in the wider gaps, and to 0.5% in the narrower. In one more it ended in another electronic state, and was 55% higher. A barrier that rests on an extended curve is rough. Searching 61 defects again, with three times the random moves, found a lower state at 7 of their 183 stable charges (4%).", "definitions": "Q is the mass-weighted distance along the straight line from the higher charge's minimum (x = 0) to the lower's (x = 1). A charge's relaxation energy is its energy at the other's structure above its own minimum. Its phonon energy is from the cell's curvature along Q about that minimum, and its Huang–Rhys factor counts the phonons in its relaxation. A barrier on the curves is the least classical energy at which the two states meet, with the carrier at its band's edge. Tunnelling or a crossing off the line can make a real activation energy far lower, and a repulsive centre's field adds to it. Marcus's is (released − λ)²/4λ, for the mean relaxation energy λ, where the two are within twofold. A capture is inverted if it releases more than the final charge's relaxation energy. Light's energies are vertical ones, between the level and that band's edge. They're given where they lie in the gap and both charges keep the carrier on the defect, and don't show that it glows. A width is at half height, for a Gaussian. It takes one vibration along the line for all those in the cell, and so is narrower than they would give wherever soft and stiff ones both take part. A cross-section is for direct capture by many phonons alone, into one final structure, and is the coefficient over √(3kT/m), with the density-of-states mass. It leaves out capture through excited or hydrogen-like states, other vibrations, Auger capture and light, so a real one can be far larger. The carrier is taken to be in its band, though many oxides trap holes by themselves. A host's atom between the sites, with an empty site beside it, has sometimes just swung aside by about 1 Å, with its bonds whole. A small v is a vacancy.", "notes_with_values_in_HSE06_unless_they_name_another_method": ["Some of these results are doubtful; see the notes after them."], "band_gap_eV": {"HSE06": 1.14, "DD-r²SCAN": 1.15, "HISS": 1.42, "r²SCAN": 0.77}, "level_above_valence_band_eV": {"HSE06": 0.97, "DD-r²SCAN": 0.94, "HISS": 1.18, "r²SCAN": 0.73}, "distance_between_the_minima_u½Å": {"HSE06": 4.38, "DD-r²SCAN": 4.33, "HISS": 3.93, "r²SCAN": 4.36}, "longest_move_of_an_atom_Å": {"HSE06": 0.85, "DD-r²SCAN": 0.84, "HISS": 0.76, "r²SCAN": 0.85}, "states": [{"charge": -1, "net_spin_μB": 1, "structure_in_HSE06": "One Zn lies on a 4-fold site of Si, with 4 Si at 2.34 to 2.48 Å and 1 O at 2.90 Å. One O lies between the sites, with 2 Si at 1.62 Å. Those two atoms are 2.90 Å apart. Of the host's other atoms, these have drawn apart: Si–Si from 2.36 to 3.20 Å.", "relaxation_energy_eV": {"HSE06": 0.34, "DD-r²SCAN": 0.31, "HISS": 0.37, "r²SCAN": 0.27}, "phonon_energy_meV": {"HSE06": 22, "DD-r²SCAN": 22, "HISS": 22, "r²SCAN": 21}, "Huang_Rhys_factor": {"HSE06": 16.0, "DD-r²SCAN": 15.0, "HISS": 17.0, "r²SCAN": 13.0}}, {"charge": -2, "net_spin_μB": 0, "structure_in_HSE06": "One Zn lies on a 4-fold site of Si, with 4 Si at 2.32 to 2.35 Å. One O lies between the sites, with 2 Si at 1.61 to 1.65 Å. Those two atoms are 3.43 Å apart. Of the host's other atoms, these have drawn apart: Si–Si from 2.36 to 3.11 Å.", "relaxation_energy_eV": {"HSE06": 0.31, "DD-r²SCAN": 0.3, "HISS": 0.35, "r²SCAN": 0.25}, "phonon_energy_meV": {"HSE06": 25, "DD-r²SCAN": 25, "HISS": 25, "r²SCAN": 24}, "Huang_Rhys_factor": {"HSE06": 12.0, "DD-r²SCAN": 12.0, "HISS": 14.0, "r²SCAN": 11.0}}], "electron_capture": {"reaction": "Zn_Si–O_i(-1) + e⁻ → Zn_Si–O_i(-2)", "centre": "repulsive", "energy_released_eV": {"HSE06": 0.17, "DD-r²SCAN": 0.2, "HISS": 0.24, "r²SCAN": 0.05}, "barrier_on_the_curves_eV": {"HSE06": 0.06, "DD-r²SCAN": 0.04, "HISS": 0.03, "r²SCAN": 0.11}, "Marcus's_barrier_eV": {"HSE06": 0.02, "DD-r²SCAN": 0.01, "HISS": 0.01, "r²SCAN": 0.04}, "absorbed_light_that_frees_the_carrier_eV": {"HSE06": 0.51, "DD-r²SCAN": 0.52, "HISS": 0.61, "r²SCAN": 0.31}, "direct_multiphonon_cross_section_at_300_K_cm²": {"HSE06": 1.1e-16, "DD-r²SCAN": 3.8e-16, "HISS": 3.4e-16, "r²SCAN": 8.8e-18}, "its_range_among_the_hybrids_in_decades": 0.5, "in_HSE06": {"coupling_eV_per_u½Å": 0.016, "coupling_taken_at": "Zn_Si–O_i(-2)", "Sommerfeld_factor_at_300_K": 0.034, "coefficient_at_300_K_cm³_per_s": 2.3e-09, "cross_section_cm²": {"150 K": 8.1e-18, "450 K": 2.7e-16}, "its_activation_energy_near_300_K_eV": 0.07}}, "hole_capture": {"reaction": "Zn_Si–O_i(-2) + h⁺ → Zn_Si–O_i(-1)", "centre": "attractive", "energy_released_eV": {"HSE06": 0.97, "DD-r²SCAN": 0.94, "HISS": 1.18, "r²SCAN": 0.73}, "barrier_rests_on_an_extended_curve_in": "HSE06, DD-r²SCAN, HISS and r²SCAN", "barrier_on_the_curves_eV": {"HSE06": 1.49, "DD-r²SCAN": 1.67, "HISS": 1.77, "r²SCAN": "1.1 to 1.7, by where the extension begins"}, "Marcus's_barrier_eV": {"HSE06": 0.33, "DD-r²SCAN": 0.33, "HISS": 0.48, "r²SCAN": 0.21}, "emitted_light_eV": {"HSE06": 0.63, "DD-r²SCAN": 0.63, "HISS": 0.81, "r²SCAN": 0.46}, "its_width_at_0_K_eV": {"HSE06": 0.12, "DD-r²SCAN": 0.11, "HISS": 0.15, "r²SCAN": 0.08}, "doubts_on_the_cross_section": "An attractive centre often captures much faster through its hydrogen-like states.", "direct_multiphonon_cross_section_at_300_K_cm²": {"HSE06": 1.1e-23, "DD-r²SCAN": 2.7e-24, "HISS": "under 1e-24"}, "in_HSE06": {"coupling_eV_per_u½Å": 0.0081, "coupling_taken_at": "Zn_Si–O_i(-1)", "Sommerfeld_factor_at_300_K": 14.0, "coefficient_at_300_K_cm³_per_s": 1.7e-16, "cross_section_cm²": {"150 K": "under 1e-24", "450 K": 2.3e-22}, "its_activation_energy_near_300_K_eV": 0.18}}, "agreement_between_methods": {"the_level_lies": {"in the gap's upper half": "HSE06, DD-r²SCAN, HISS and r²SCAN"}, "the_lower_barrier_on_the_curves_is": {"the electron's": "HSE06, DD-r²SCAN and HISS"}, "the_electron's_capture_is": {"not inverted": "HSE06, DD-r²SCAN, HISS and r²SCAN"}, "the_hole's_capture_is": {"inverted": "HSE06, DD-r²SCAN, HISS and r²SCAN"}, "range_of_λ_among_the_hybrids_as_percent_of_its_mean": 16}, "atoms_in_HSE06": {"orbital_that_takes_the_carrier": "By Löwdin's projections at x = 0.5 and one k-point, which can make like atoms differ, it has 34% on Si2 (mostly p), 16% on Si5 (mostly p) and 5% on Zn1 (mostly p), and 9% on the half of the atoms that is furthest from the defect.", "bonds_and_near_distances_that_change_most_Å_from_-1_to_-2": ["Si2–Zn1 2.479 → 2.316", "Si6–Si8 2.351 → 2.306", "Si2–O1 1.622 → 1.653", "Si5–Si7 2.362 → 2.332", "Si6–Si1 2.354 → 2.325", "Si8–Si9 2.351 → 2.324"], "columns": "atom | place at x = 0, in Å from the defect's middle | move to x = 1, in Å | moments at x = 0 and 1, in μB", "nearest_atoms": ["O1 | 0.30 -1.00 -1.00 | 0.61 -0.42 -0.42 | 0.05 0.00", "Zn1 | -0.30 1.00 1.00 | 0.09 -0.13 -0.13 | 0.15 0.00", "Si1 | -0.44 -2.03 -2.03 | 0.07 -0.09 -0.09 | 0.01 0.00", "Si2 | 1.48 -0.22 -0.22 | -0.08 -0.09 -0.09 | 0.25 0.00", "Si3 | -1.55 -0.57 2.20 | 0.01 0.04 -0.01 | 0.01 0.00", "Si4 | -1.55 2.20 -0.57 | 0.01 -0.01 0.04 | 0.01 0.00", "Si5 | 1.30 2.23 2.23 | -0.12 -0.02 -0.02 | 0.14 0.00", "Si6 | 1.14 -3.26 -3.27 | -0.04 -0.12 -0.12 | 0.00 0.00", "Si7 | -0.15 3.54 3.54 | 0.01 0.02 0.02 | 0.06 0.00", "Si8 | -0.21 -4.62 -4.62 | -0.02 -0.09 -0.09 | 0.00 0.00", "Si9 | 1.16 -5.97 -5.97 | 0.01 -0.06 -0.06 | 0.00 0.00"]}, "curves_in_HSE06": {"columns": "x | Q in u½Å | the cell's energy in eV above its own minimum, of Zn_Si–O_i(-1) | of Zn_Si–O_i(-2). Brackets mark a point that the curve leaves out, as one charge's electrons are changing their state there or before it, and a dash one that wasn't obtained.", "points": ["-1.15 | -5.04 | 2.557 | 3.089", "-0.86 | -3.77 | 1.396 | 1.905", "-0.60 | -2.65 | 0.639 | 1.110", "-0.35 | -1.55 | 0.188 | 0.606", "0.00 | 0.00 | 0.000 | 0.308", "0.12 | 0.55 | 0.014 | 0.269", "0.25 | 1.10 | 0.047 | 0.240", "0.38 | 1.64 | 0.087 | 0.209", "0.50 | 2.19 | 0.126 | 0.168", "0.62 | 2.74 | 0.163 | 0.118", "0.75 | 3.29 | 0.203 | 0.064", "0.88 | 3.84 | 0.257 | 0.019", "1.00 | 4.38 | 0.337 | 0.000", "1.35 | 5.93 | (0.712) | 0.237", "1.54 | 6.77 | – | 0.622", "1.79 | 7.84 | – | 1.393", "2.06 | 9.03 | – | 2.551"]}, "host_crystal": {"primitive_cell_Å": ["0.0000 2.7221 -2.7221", "-2.7221 -2.7221 0.0000", "0.0000 2.7221 2.7221"], "supercell_matrix": [[-3, -6, -3], [-3, 0, 3], [-3, 0, -3]], "nearest_image_Å": 16.3, "means_over_directions_in_HSE06": {"optical_permittivity": 11.22, "static_permittivity": 11.2}, "masses_of_one_band_and_valley_in_HSE06": {"electron": {"density_of_states": 0.32, "harmonic_mean": 0.26}, "hole": {"density_of_states": 0.57, "harmonic_mean": 0.22}}}, "notes_on_the_results": {"notes_with_values_in_HSE06_unless_they_name_another_method": ["In the search for starts this pair at -2 lay above its separated parts at every Fermi level, so there it isn't bound, and would last only while they can't move.", "In HSE06, DD-r²SCAN, HISS and r²SCAN an atom moves by over 0.6 Å, so one straight vibration describes the change only roughly."]}, "run_times": ["HSE06 relaxation and search for lower electronic states in our DFT code, 3 runs (217 atoms): 52 to 72 s each on one H100.", "HSE06 in our DFT code: both charges' relaxations, the points of both curves, and the searches for lower electronic states (217 atoms): 701 s on one H100.", "HSE06 relaxation of the perfect supercell, and band edges in the primitive cell, in our DFT code (216 atoms): 22 s on one H200.", "HSE06 electron–phonon couplings with the band edges in our DFT code (217 atoms): 647 s on one H100.", "DD-r²SCAN in our DFT code: both charges' relaxations, the points of both curves, and the searches for lower electronic states (217 atoms): 1,019 s on one H100.", "DD-r²SCAN relaxation of the perfect supercell, and band edges in the primitive cell, in our DFT code (216 atoms): 25 s on one H200.", "HISS in our DFT code: both charges' relaxations, the points of both curves, and the searches for lower electronic states (217 atoms): 708 s on one H100.", "HISS relaxation of the perfect supercell, and band edges in the primitive cell, in our DFT code (216 atoms): 36 s on one H200.", "r²SCAN in our DFT code: both charges' relaxations, the points of both curves, and the searches for lower electronic states (217 atoms): 5,143 s on 32 vCPUs (Intel Xeon 6975P-C).", "r²SCAN relaxation of the perfect supercell, and band edges in the primitive cell, in our DFT code (216 atoms): 52 s on 32 vCPUs (AMD EPYC)."]}